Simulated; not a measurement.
{"formula": "ErBiW2O9", "space_group": "Pnma", "property": "an insulator's quasiparticle gap, as photoemission measures it", "method": {"name": "G₀W₀, starting from the crystal as relaxed in r²SCAN", "program": "dft", "settings": {"start": "PBE"}, "as_run": ["G₀W₀ from PBE, by the DFT code, on the structure that r²SCAN relaxed in the DFT code, with the screening's full dependence on frequency and without spin–orbit coupling or phonons."], "by_quantity": ["band gap, least direct gap: G₀W₀ from PBE"], "in_general": "One step of many-body perturbation theory corrects a starting functional's band edges for screened exchange and correlation. Excitons, phonons and spin–orbit coupling, which usually lower absorption edges, are left out. Started from r²SCAN it averaged 0.1 eV above 24 simple solids' measured gaps, and started from HSE06 0.3, scattering by 0.2. From r²SCAN, shallow filled d levels left gaps too narrow, by 1.4 eV in CuCl and 0.5 in ZnO, probably partly because our basis is incomplete. The DFT code calculates the quasiparticle levels. Our own scripts extrapolate them in plane waves and k-points, interpolate the corrections onto the crystal's denser bands, and for heavy atoms may estimate spin–orbit coupling from its effect in r²SCAN.", "caveats": ["One step of GW depends on its start. From PBE it usually leaves gaps too narrow, most with shallow filled d levels, or where it more than doubles PBE's gap.", "Our PAW files hold the 4f electrons of Er in the core, as those of a trivalent ion, so its 4f moments and levels are left out unless a method treats that shell by name."]}, "notes": ["G₀W₀ from PBE, by the DFT code, on the structure that r²SCAN relaxed in the DFT code, with the screening's full dependence on frequency and without spin–orbit coupling or phonons."], "caution": "Some of these results are doubtful; see the notes after them.", "values": {"band_gap_by_G₀W₀_from_PBE_in_eV": 4.53, "least_direct_gap_by_G₀W₀_from_PBE_in_eV": 4.71, "excess_of_the_least_direct_gap_over_the_band_gap_by_G₀W₀_from_PBE_in_eV": 0.18}, "structure": {"cell": {"a": 31.866, "b": 5.627, "c": 3.935}, "sites": [["Er", "4c", 0.1678, 0.25, 0.2371], ["Bi", "4c", 0.0277, 0.25, 0.7872], ["W", "4c", 0.2937, 0.25, 0.2957], ["W", "4c", 0.4199, 0.25, 0.7906], ["O", "4c", 0.2387, 0.25, 0.229], ["O", "4c", 0.2975, 0.25, 0.7482], ["O", "4c", 0.426, 0.25, 0.2453], ["O", "8d", 0.0292, 0.5213, 0.2383], ["O", "8d", 0.1141, 0.5012, 0.2366], ["O", "8d", 0.1788, 0.0283, 0.7326]], "relaxed_in": "r²SCAN", "starting_structure": "a calculated one from the Materials Project"}, "notes_on_the_results": {"notes": ["Band gap by G₀W₀: 4.53 eV, indirect, from the zone-boundary point k = (0, 0.5, 0.5) to a point near k = (0, 0, 0.38). The least direct gap is 4.71 eV, at the zone-boundary point k = (0, 0, 0.5). In r²SCAN the conduction-band bottom lies elsewhere, at Γ. G₀W₀ puts the band there 0.08 eV above its own bottom. Here k is in the reciprocal axes of the conventional cell.", "In PBE, G₀W₀'s two edge states lie 3.14 eV apart. With bare exact exchange in place of PBE's exchange and correlation they would lie 12.2 eV apart, so screening takes back 7.7 eV. The quasiparticles' weights Z are 0.75 at the top and 0.80 at the bottom.", "Convergence: 12 k-points, with the screening and the empty bands cut off at 100 eV, give an unconverged 4.21 eV. Extrapolating the mesh, from 6 and 12 points, changes that by +0.06 eV. Extrapolating the basis, by runs with harder PAW files and cutoffs of up to 260 eV on a coarser mesh, and by a remainder that is fitted to higher cutoffs in small cells, changes it by +0.26 eV. An edge lies between the mesh's points, where the correction is interpolated. The numerical error is about ±0.13 eV, mostly from interpolating between the mesh's k-points.", "The 4f electrons of Er are held in the core, so this is the gap between the other bands, and any 4f level inside it is missed. There is no harder PAW file with that core, so every run has the usual one for Er. Spin–orbit coupling on Bi and W can narrow the gap by tenths of an eV or more where their p or d states form a band edge, above all a degenerate one, and any change that the coupling has been found to make in this crystal's gap by another method is a guide to how much."], "on_the_method": {"caveats": ["An edge lies between the mesh's points, where the correction is interpolated. The numerical error is about ±0.13 eV, mostly from interpolating between the mesh's k-points."], "uncertainty_of_the_calculation": {"band gap": "0.13 eV"}}}, "run_times": {"this_calculation": ["G₀W₀@PBE quasiparticle energies with their ground state, 3 runs (52 atoms): from 7.1 min (2 k-points, 1,818 bands, 100 eV screening cutoff) to 21 min (6 k-points, 1,818 bands, 100 eV screening cutoff) on 16 vCPUs (AMD EPYC), summing to 39 min.", "G₀W₀@PBE quasiparticle energies with their ground state, 3 runs (52 atoms): from 22 min (2 k-points, 3,684 bands, 165 eV screening cutoff) to 2.6 h (2 k-points, 7,005 bands, 260 eV screening cutoff) on 60 vCPUs (AMD EPYC), summing to 4.6 h.", "r²SCAN single point with band energies (52 atoms, 20 k-points, bands at 5 k-points): 18 s on 16 vCPUs (Intel Xeon).", "Together these used 284 vCPU-hours."]}}